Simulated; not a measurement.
{"formula": "NaYP2S6", "space_group": "P-1", "property": "dielectric response", "method": {"name": "r²SCAN perturbation theory, at 0 K", "program": "dft", "known_error": "In our tests against measurements, in r²SCAN, electronic permittivities of main-group and closed-shell compounds were typically 4% too high (65 crystals), and static ones under 20 were 4% off (85, mostly measured at room temperature)."}, "notes": ["The indices and the reflectance, at normal incidence, hold well below the gap and above the vibrations, and the polarisability is by Clausius and Mossotti's relation. A single permittivity is a mean over directions, and the single index and the reflectance follow from the mean electronic permittivity. The principal indices are listed lowest first, and the birefringence is their spread.", "Tensors have x along a and y in the plane of a and b, and a Born tensor is that of the atom at its site's listed position, with a row for each direction of the field. An element's sites are numbered in the structure's order.", "The listed frequencies are harmonic, at Γ and transverse, with each degenerate set given once. Stability away from Γ wasn't calculated.", "The remaining notes are on the crystal's structure and ground state.", "The gap in r²SCAN is typically 20 to 30% too narrow, by our tests."], "structure": {"cell": {"a": 6.937, "b": 7.16, "c": 9.172, "alpha": 87.09, "beta": 87.99, "gamma": 87.8}, "sites": [["Na", "2i", 0.0307, 0.1019, 0.2228], ["Y", "2i", 0.4781, 0.619, 0.248], ["P", "2i", 0.148, 0.5391, 0.5282], ["P", "2i", 0.4343, 0.8925, 0.9355], ["S", "2i", 0.1479, 0.5343, 0.7488], ["S", "2i", 0.1963, 0.7891, 0.4275], ["S", "2i", 0.2065, 0.8003, 0.0595], ["S", "2i", 0.3325, 0.3367, 0.4508], ["S", "2i", 0.3573, 0.317, 0.0617], ["S", "2i", 0.372, 0.0188, 0.7414]], "relaxed_in": "r²SCAN", "starting_structure": "a calculated one from the Open Quantum Materials Database"}, "values": {"static_permittivity": 9.58, "electronic_permittivity": 4.89, "ionic_permittivity": 4.69, "refractive_index": 2.21, "principal_refractive_indices": [2.132, 2.153, 2.341], "birefringence": 0.21, "reflectance_below_the_gap": 0.142, "electronic_polarisability_Å3_per_formula_unit": 30.6, "static_permittivity_tensor": [[9.08, 0.45, 1.09], [0.45, 7.98, -1.23], [1.09, -1.23, 11.7]], "electronic_permittivity_tensor": [[4.63, 0, -0.04], [0, 4.84, -0.43], [-0.04, -0.43, 5.19]], "born_charges_e": [{"site": "Na", "mean": 1.31, "tensor": [[1.48, -0.18, -0.05], [-0.1, 1.3, 0.05], [0.03, 0.17, 1.16]]}, {"site": "Y", "mean": 3.4, "tensor": [[3.1, -0.23, -0.21], [0.23, 3.28, -0.36], [0.16, -0.78, 3.83]]}, {"site": "P1", "mean": 2.12, "tensor": [[2.12, 0.12, -0.04], [-0.09, 1.81, -0.44], [-0.25, -0.62, 2.42]]}, {"site": "P2", "mean": 2.11, "tensor": [[1.53, -0.12, -0.21], [-0.38, 2.53, -1.14], [-0.23, -0.66, 2.27]]}, {"site": "S1", "mean": -1.51, "tensor": [[-1.77, 0.26, -0.41], [0.29, -0.78, 0.06], [-0.4, 0.07, -1.99]]}, {"site": "S2", "mean": -1.52, "tensor": [[-1.46, -0.23, 0.6], [-0.13, -1.64, 0.65], [0.51, 0.66, -1.45]]}, {"site": "S3", "mean": -1.45, "tensor": [[-1.44, -0.04, 0.19], [-0.17, -1.42, 0.59], [0.12, 0.35, -1.49]]}, {"site": "S4", "mean": -1.46, "tensor": [[-1.69, 0.2, 0.21], [0.21, -1.11, 0.15], [0.16, 0.27, -1.57]]}, {"site": "S5", "mean": -1.55, "tensor": [[-1.0, 0.36, 0.1], [0.39, -2.18, -0.21], [0.1, -0.24, -1.47]]}, {"site": "S6", "mean": -1.46, "tensor": [[-0.87, -0.15, -0.16], [-0.25, -1.79, 0.64], [-0.19, 0.77, -1.71]]}], "infrared_active_frequencies_cm-1": [62, 67, 85, 102, 112, 116, 129, 136, 144, 161, 162, 173, 181, 194, 210, 225, 250, 266, 271, 283, 294, 444, 453, 574, 591, 604, 623], "permittivity_that_each_adds": [0.45, 0.82, 0.1, 0.3, 0.13, 0.39, 0.23, 0.03, 0.16, 0.32, 0.23, 0.23, 0.15, 0.04, 0.18, 0.02, 0.06, 0.1, 0.03, 0.24, 0.12, 0.05, 0.04, 0.05, 0.04, 0.19, 0.0], "other_optical_frequencies_cm-1": [70, 76, 77, 90, 102, 118, 127, 139, 152, 156, 166, 174, 181, 196, 220, 224, 230, 240, 260, 273, 278, 287, 384, 389, 548, 560, 571, 586, 601, 613], "highest_polar_longitudinal_frequency_cm-1": 638}, "ground_state": {"method": "r²SCAN", "program": "dft", "energy_above_hull_meV_per_atom": 0, "magnetic_order": "none"}, "notes_on_the_results": {"notes": ["Of the 4.69 that the ions add to the mean permittivity, 0.82 comes from the vibration at 67 cm⁻¹ (kinetic energy 52% S, 27% Na and 17% P), 0.45 from that at 62 cm⁻¹ (78% Na and 12% S) and 0.39 from that at 116 cm⁻¹ (44% Na and 44% S). The polar vibrations' mean frequency, weighted by what each adds and taken over inverse squares, is 102 cm⁻¹.", "The lowest optical vibration's kinetic energy is 78% Na and 12% S, and the highest one's 61% P and 39% S.", "The structure's symmetry forbids piezoelectricity."]}, "run_times": {"this_property": ["r²SCAN DFPT Γ-point phonons, permittivity and Born charges with their ground state (20 atoms, 36 k-points, further k-points of its own for the field's response): 81 s on 16 vCPUs (Intel Xeon)."]}}